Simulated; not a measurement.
{"formula": "NaPrO2", "space_group": "I4_1/amd", "property": "point defect", "of": {"defect": "Eu on Pr's site"}, "method": {"name": "HSE06 supercell at one k-point, with the atoms held where r²SCAN left them after a search in PBEsol, and corrected for its size", "program": "VASP 6.6.1, with our DFT code for the band gap and the permittivities, and pydefect 0.10.1 for the correction", "known_error": "Levels of a 4f shell weren't checked against measurement, but in r²SCAN Eu's lay 1.1 and 2.9 eV nearer the valence band, in two crystals, than an empirical model of spectra puts them."}, "notes": ["Charges from +2 to −2 were calculated, in a supercell of 64 atoms whose images lie 9.6 Å apart. There, at one mean-value k-point, away from Γ, VASP relaxed 17 defect structures with PBEsol, and then, with r²SCAN, the best at each charge that the defect held. A relaxation stops, often at its first step in the second functional, once it is predicted to gain under 4 meV more in the first or 8 meV in the second, and that gain is counted. One that runs out of steps may have up to 50 meV left. The size correction (after Kumagai and Oba) uses a static permittivity of 14 to 27 by axis.", "VASP then ran HSE06 on four of the defect's structures and on the perfect cell, with the atoms held. Those are the states that were stable in r²SCAN or might become so, with any other spin that lay lowest in PBEsol but that neither of the two could hold, and the hybrid hasn't tested any other charge. The valence-band top is the perfect cell's highest level, moved by r²SCAN's step from its k-point to the true top, and the gap of 4.7 eV is HSE06's by our DFT code. The 4f electrons of Pr are held in the core, so any band edge, level or trapping that they would bring is left out.", "Each charge's spin was set by Hund's rule. An electron that might trap itself beside it wasn't sought.", "The remaining notes are on the crystal's structure and ground state.", "Pr is calculated as trivalent, with its 4f electrons held in the core, so their moment and levels are left out. Its PAW file is pslibrary's, regenerated with an added f projector that was set by agreement with VASP.", "Pr's filled 4f level can really lie above the anions' bands, and narrow the gap greatly.", "The gap in r²SCAN is usually too narrow, unless a real 4f level lies inside it."], "caution": "Some of these results are doubtful; see the notes after them.", "values": {"stable_charges": null, "transition_levels": null}, "structure": {"origin_choice": 2, "cell": {"a": 4.784, "c": 11.135}, "sites": [["Na", "4a", 0, 0.75, 0.125], ["Pr", "4b", 0, 0.25, 0.375], ["O", "8e", 0, 0.25, 0.156]], "relaxed_in": "r²SCAN", "starting_structure": "a calculated one from the Materials Project"}, "ground_state": {"method": "r²SCAN", "program": "our DFT code", "energy_above_hull_meV_per_atom": 0, "magnetic_order_without_4f_moments": "none"}, "notes_on_the_results": {"notes": ["Its levels in HSE06 aren't settled, since not every run finished soundly.", "Counting from the valence-band top, the study from r²SCAN's energies, in the same gap, has (+1/0) at 0.86 eV; (0/−1) at 3.58 eV.", "These further numbers aren't settled. HSE06 has only a state at a charge of −1, and so no level.", "The remaining notes are on the crystal's structure and ground state.", "Learned potentials relaxed some other structures of this formula and put them higher, and DFT didn't calculate them, so one may still be lower."]}, "run_times": {"this_property": ["Our DFT code, r²SCAN single point (8 atoms, 75 k-points): 6 s on 4 vCPUs (Intel Xeon).", "Our DFT code, HSE06 single point with band energies (8 atoms, 75 k-points, bands at 2 k-points): 24 s on 16 vCPUs (AMD EPYC).", "Our DFT code, r²SCAN single point with band energies (8 atoms, 147 k-points, bands at 4 k-points): 8 s on 4 vCPUs (Intel Xeon).", "Our DFT code, r²SCAN DFPT Γ-point phonons, permittivity and Born charges with their ground state (8 atoms, 75 k-points, 144-point k-mesh for the field's response in a reduced basis, 384-point k-mesh for the sum of the electric susceptibility): 3.3 min on 4 vCPUs (AMD EPYC).", "pydefect, finite-size charge corrections, 19 runs: 2 to 3 s each on 4 vCPUs, summing to 43 s.", "Its runs, timed or not, include those on the perfect crystal, and the semilocal search for the defect's structures."]}}